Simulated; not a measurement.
{"what": "Modifying a surface, as before an etch: added HF, on bare rutile TiO₂(110)", "coverage": "2 HF molecules in the cell, which is 1.7 per nm², or 1/3 for each (1×1) cell of the unreconstructed face", "series": "The coverage changes, through 1, 2, 3, 4, 6 and 9 in the cell.", "method": "Plane-wave PAW DFT in our DFT code, with a smooth cutoff centred on 570 eV, a Γ-centred 2×2 mesh, a dipole correction, and Gaussian smearing of 0.02 eV, extrapolated to zero. Slabs and gases were relaxed in r²SCAN+rVV10. RPBE, rev-vdW-DF2 and HSE06 are single points on the r²SCAN+rVV10 structures and lattice, and of those only rev-vdW-DF2 has dispersion. The cell keeps the untreated lattice, so a modified layer can be strained. Energies have no zero-point, thermal or spin–orbit terms, and none is a barrier. Each slab's energy had a search for lower electronic states, spin-polarised ones included (a lighter one in HSE06). Each gas is the lowest of a few shapes, in each functional's own lowest spin, which needn't be the measured ground state.", "starting_surface": "Ti₃₆H₁₂O₇₈, over 114.8 Å². The slab was cut from the bulk crystal, with 3 trilayers, of which the lowest is held. Its back has split water, which stands in for the crystal below. Binding on this face swings with the number of layers. On the bare slab, split water is bound about 0.1 eV (8%) more strongly than the mean for six and seven layers, and NH₃ within 2% of it. The slab's highest filled level lies in its lower half, about 0.3 eV inside the upper half's gap.", "search": "Basin hopping with short anneals, on the learned potentials PET-MAD-XS and PET-MAD-S (1.6), which have no spin, tried 5,483 structures, with the added atoms on the surface, in its bonds and beneath it. From the lowest, 400 more were tried on another learned potential. The lowest structures with other added elements were also tried here, first on a learned potential. The surface's own atoms could move, but none was added or lost. A structure didn't count if a molecule had come off (but for a hydride that hydrogen bonds hold), if two like added atoms had bonded, if one lay among the held atoms, or if it stood over 6 Å above the starting top. DFT calculated 20 of them and relaxed 18, with PET-MAD-S choosing the optimiser's steps. The lowest in this cell needn't be the real surface's form, nor one that it can reach.", "known_errors": "This surface's values haven't been checked against measurements. On elemental metals, r²SCAN+rVV10 overbound 14 measured adatoms by a mean 12% of their bonds (0.41 eV), and RPBE erred by 5%. Against nine measured enthalpies of reactions among main-group gases, the bare electronic energies were off by a mean 2% (0.16 eV) in r²SCAN+rVV10, 8% in RPBE, 5% in rev-vdW-DF2 and 2% in HSE06. Against four of tungsten's fluorides, which also lack spin–orbit coupling, r²SCAN+rVV10 overbound by a mean 7% (0.9 eV). Removal energies haven't been checked against measurements, and aren't etch rates. They can jump by several eV between coverages, with how well the hole heals. Of about 1,600 whose remaining atoms another calculation also reached, a fifth were over 10% lower with the rest in its lowest known form. RPBE's removal energies can be far below the others'. In one test each on Si, TiN and HfO₂, relaxing the slabs in RPBE at its own volume raised them by 1, 5 and 19% (up to 0.65 eV), which closed under a fifth of that difference. A second search, twice as hard and from another seed, ended over 0.05 eV a cell above or below the first in 3 of 78 plain overlayers, and in 33 of 76 rebuilt layers. Those 33 differed by a median 3% of the mean reaction energy (0.04 eV), and four by over 10%. On the same structures and one k-point, VASP differed from our DFT code by a mean 0.7% in both 173 reaction energies (0.01 eV) and 100 removal energies (0.03 eV). Lower structures can still have been missed. A rebuilt layer's shift of levels depends on the structure that its search ended in, which all the methods share. In 76 such layers a second search moved it by a mean 22% (0.24 eV) in r²SCAN+rVV10, and by up to 2 eV, with a change of sign. It moved 78 plain overlayers' shifts by a mean 4%, and seven of those by 0.05 to 0.5 eV.", "lowest_structure_in_r²SCAN+rVV10": "Back bonds broken in the cell: 2. Added atoms that lie beneath a neighbour, other than H on N, O or a halogen: 0. Still whole: 0 of the 2 HF. New bonds among the surface's own atoms: 1 Ti–O. Formed, and still on the surface: 1 H₂O (1 bonded to an atom of the surface).", "reaction_energies_eV (negative is downhill)": [{"reaction": "HF(g) → HF(surface, split or whole)", "mean_from_the_starting_surface": {"r²SCAN+rVV10": -1.69, "RPBE": -0.99, "rev-vdW-DF2": -1.48, "HSE06": -1.4}, "methods_on_its_sign": "they agree", "mean_from_1_to_2_in_the_cell": {"r²SCAN+rVV10": -1.67, "RPBE": -0.97, "rev-vdW-DF2": -1.46, "HSE06": -1.33}}], "taking_off_an_atom": {"about": "The energy to take one atom of the surface into the gas, alone or with ligands from within 5 Å. PET-MAD-S ranked up to 12 unlike atoms that have enough within that reach, mostly with only their own and the nearest others, and DFT relaxed what the easiest of those left behind. That had no further search, so each value is an upper bound on its reaction's energy in this cell. A lone atom was taken from a modified site. Bonds and moves are net changes, since a like atom can drop into the hole. Only these products were tried.", "from_this_surface": [{"leaves_as": "H₂O(g)", "its_unpaired_electrons_in_r²SCAN+rVV10": 0, "energy_eV": {"r²SCAN+rVV10": 1.33, "RPBE": 0.47, "rev-vdW-DF2": 1.14, "HSE06": 0.98}, "methods_on_the_sign": "they agree", "bonds_cut": {"Ti–O": 1}, "its_ligands": "It had 2 of its 2 ligands already.", "atoms_tried": 8, "largest_move_of_the_rest_Å": 0.18}]}, "the_modified_layer": {"about": "All in r²SCAN+rVV10, as means over each group. For the surface's own atoms, two numbers are the values before and after the modification. Bonds are judged by distance. A back bond joins two of the starting surface's atoms, other than H and terminal groups, and counts as broken once it's 25% longer or another atom has gone into it. ICOHP (more negative for a stronger covalent bond, and not a bond energy) and the bond order ICOBI come from our DFT code's own, still provisional projection, and compare only between bonds of the same elements. Bader's charges are left out where their basins are in doubt. Löwdin's depend on the projection, and show only trends.", "added_atoms": [{"atoms": "1 F, bonded to 2 Ti", "height_over_those_Å": 1.18, "Bader_charge_e": -0.73, "Löwdin_charge_e": -0.49, "F–Ti": {"length_Å": 1.994, "ICOHP_eV": -3.18, "ICOBI": 0.37}}, {"atoms": "1 F, bonded to 1 Ti", "height_over_those_Å": 1.8, "Bader_charge_e": -0.65, "Löwdin_charge_e": -0.43, "F–Ti": {"length_Å": 1.808, "ICOHP_eV": -5.54, "ICOBI": 0.79}}, {"atoms": "2 H, bonded to 1 O", "height_over_those_Å": 0.19, "Bader_charge_e": 0.64, "Löwdin_charge_e": 0.43, "H–O": {"length_Å": 0.977, "ICOHP_eV": -9.16, "ICOBI": 0.75}}], "lowest_and_highest_added_atom_over_the_starting_top_Å": [-0.03, 1.09], "mean_distance_to_the_nearest_like_added_atom_Å": {"H": 1.55, "F": 4.39}, "the_surface's_atoms": [{"atoms": "1 O, bonded to 2 H of the added atoms", "rise_Å": 0.79, "Bader_charge_e": [-1.04, -1.21], "change_of_Löwdin_charge_e": -0.07, "back_bonds_an_atom": {"before": 2.0, "kept": 0.0, "broken": 2.0, "new": {"Ti": 1.0}}}, {"atoms": "3 Ti, bonded to 1 F of the added atoms", "rise_Å": 0.01, "Bader_charge_e": [2.33, 2.38], "change_of_Löwdin_charge_e": 0.04, "back_bonds_an_atom": {"before": 5.7, "kept": 5.0, "broken": 0.7}, "kept_back_bonds": {"to": "O", "length_Å": [1.978, 1.967], "ICOHP_eV": [-4.09, -4.21], "ICOBI": [0.605, 0.631]}}], "broken_back_bonds_in_the_cell": 2}, "levels_eV": {"about": "The edges are the highest filled and lowest empty levels on the mesh, from the vacuum over the top face. The whole slab's are often states of its untreated back, so the upper half's take only levels with a third or more of their weight above about the starting slab's middle, and can jump by 1 eV or more as a level crosses that share. They are a thin slab's, which may be surface states, and aren't the bulk's ionisation energy or electron affinity.", "edges": {"r²SCAN+rVV10": {"before": {"whole_slab": [-7.53, -5.29], "upper_half": [-7.93, -5.29]}, "after": {"whole_slab": [-7.52, -5.25], "upper_half": [-7.92, -5.21]}}, "HSE06": {"before": {"whole_slab": [-8.27, -4.87], "upper_half": [-8.65, -4.87]}, "after": {"whole_slab": [-8.27, -4.85], "upper_half": [-8.69, -4.81]}}}, "rise_of_the_vacuum_level_over_the_held_atoms'_potential": {"r²SCAN+rVV10": 0.02, "RPBE": 0.04, "rev-vdW-DF2": 0.02, "HSE06": 0.03}}, "other_structures": {"others_that_r²SCAN+rVV10_relaxed_to_within_0.01_to_0.2_eV_a_cell": 7, "some_with_other_sites_or_bonds (which needn't be the next lowest)": [{"r²SCAN+rVV10_energy_above_this_one_eV_a_cell": 0.06, "added_atoms": "2 F bonded to 1 Ti; 2 H bonded to 1 O. Broken bonds of the surface's own: 0."}]}, "structure": {"about": "Relaxed in r²SCAN+rVV10, in Cartesian Å, and without its 84 deepest atoms.", "cell": [[10.972, 0.0, 0.0], [3.312, 10.46, 0.0], [0.0, 0.0, 30.0]], "added": ["H 10.47 7.41 13.17", "H 10.31 5.88 12.95", "F 11.85 8.57 12.77", "F 7.63 9.56 12.05"], "others": ["O 9.83 6.73 12.87", "O 9.09 2.61 12.08", "O 11.39 4.44 12.07", "O 2.82 6.11 12.06", "O 5.25 7.83 12.05", "O 6.70 0.83 12.04", "Ti 7.93 1.75 11.00", "Ti 4.04 6.91 11.00", "Ti 10.28 3.47 10.98", "O 5.24 5.31 10.98", "O 2.87 3.57 10.98", "O 11.48 1.85 10.98", "Ti 11.98 8.66 10.97", "Ti 1.67 5.21 10.96", "O 4.32 1.59 10.95", "O 6.69 3.35 10.94", "O 5.27 10.32 10.94", "O 7.60 7.07 10.93", "O 9.11 0.13 10.92", "O 2.92 8.60 10.89", "O 9.96 8.81 10.89", "O 9.04 5.06 10.88", "Ti 6.33 8.63 10.87", "Ti 5.62 0.05 10.85", "Ti 9.53 6.99 10.75", "O 11.49 6.82 10.74", "Ti 4.78 3.47 10.63", "Ti 2.42 1.71 10.62", "Ti 0.01 0.01 10.61", "Ti 7.18 5.20 10.61", "O 9.08 2.58 9.53", "O 2.92 6.05 9.52", "O 5.27 7.83 9.52", "O 11.48 4.28 9.52", "O 6.67 0.86 9.52", "O 7.61 9.58 9.51", "O 11.93 8.74 8.86", "O 9.51 6.96 8.85", "O 4.77 3.48 8.84", "O 2.40 1.73 8.83", "O 0.03 0.02 8.83", "O 7.14 5.22 8.82"]}, "run_times": ["r²SCAN+rVV10 relaxation of the starting surface in our DFT code, with other functionals' single points (126 atoms): 2,396 s on 16 vCPUs (Intel Xeon).", "r²SCAN+rVV10 relaxations of a gas in our DFT code, with other functionals' single points, 2 runs (2 to 3 atoms): 800 to 1,851 s each on 8 vCPUs (AMD EPYC).", "relaxations with the treatment undone, on the learned potential PET-MAD-S (1.6): 32 s on 16 vCPUs (Intel Xeon).", "HSE06 single points in our DFT code, from r²SCAN+rVV10's states, 2 runs (126 to 127 atoms): 1,237 to 2,926 s each on 32 vCPUs (AMD EPYC 9755, Intel Xeon).", "basin hopping on the learned potentials PET-MAD-XS and PET-MAD-S (1.6), 2 runs (130 atoms): 1,970 to 2,205 s each on 16 vCPUs (AMD EPYC).", "random changes to structures, with no calculation, 2 runs: 7 to 8 s each on 4 vCPUs (AMD EPYC, Intel Xeon).", "relaxations with a learned potential, and not DFT, 3 runs (130 atoms): 4 to 48 s each on one shared H100.", "r²SCAN+rVV10 relaxations of a coverage's candidates in our DFT code, with other functionals' single points (130 atoms): 2,965 s on 16 vCPUs (AMD EPYC).", "r²SCAN+rVV10 relaxations of the surfaces that products leave behind, in our DFT code, with other functionals' single points (127 atoms): 543 s on 16 vCPUs (AMD EPYC)."]}